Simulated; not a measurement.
{"formula": "BaPd4BiAs2", "space_group": "P4/mmm", "property": "relaxed structure and formation energy", "method": {"name": "r²SCAN", "program": "dft", "known_error": "On compounds other than oxides and halides in our tests, it missed measured formation enthalpies by 0.06 eV per atom and volumes by 1.6% on average. Its competing phases and elements may have used any of our builds. Put on one zero, their energies agreed within 0.13 meV per atom in nine of ten, but about one magnetic run in fifty ended in another state."}, "notes": ["A learned potential took the relaxation's first steps, and DFT finished it. No distortion of lower symmetry was looked for, except any that an order of spins or orbitals brings, so the crystal may be unstable against one.", "The values with spin–orbit coupling rest on a further run, with no atom moved. All the others leave it out. In our tests on four compounds of Pb, formation energies lay 0.12 eV per atom below measured enthalpies on average without the coupling, and 0.03 below with it.", "The hull is built from a list of measured and predicted phases of these elements, in the same method. Most of those were relaxed by a learned potential and then loosely by DFT, which in a few left the potential's cell as it was.", "In our tests the cohesive energies of 22 transition metals missed by 0.4 eV per atom on average, and a compound carries its elements' errors in proportion.", "Without spin–orbit coupling, which lowers free atoms of Tl, Pb, Bi and Po, the cohesive energy is too high.", "The states at the Fermi level are averaged over about 0.1 eV.", "Our list of phases has no other structure of this formula, so none was compared."], "structure": {"cell": {"a": 4.284, "c": 9.734}, "sites": [["Ba", "1a", 0, 0, 0], ["Pd", "4i", 0, 0.5, 0.3129], ["Bi", "1b", 0, 0, 0.5], ["As", "2h", 0.5, 0.5, 0.1873]], "relaxed_in": "r²SCAN", "before_relaxation": {"source": "a calculated one from the Alexandria database", "space_group": "P4/mmm", "cell": {"a": 4.332, "c": 9.758}, "sites": [["Ba", "1a", 0, 0, 0], ["Pd", "4i", 0, 0.5, 0.3103], ["Bi", "1b", 0, 0, 0.5], ["As", "2h", 0.5, 0.5, 0.1855]]}}, "values": {"formation_energy_eV_per_atom": -0.57, "energy_above_hull_meV_per_atom": 90, "cohesive_energy_eV_per_atom": 3.88, "band_gap_eV": 0.0, "states_at_fermi_level_per_eV_per_atom": 0.53, "unenhanced_sommerfeld_coefficient_mJ_per_K2_per_mol_of_atoms": 1.25, "density_g_per_cm3": 8.57, "volume_Å3_per_atom": 22.33, "magnetic_order": "none", "formation_energy_with_spin_orbit_eV_per_atom": -0.546, "band_gap_with_spin_orbit_eV": 0.0, "states_at_fermi_level_with_spin_orbit_per_eV_per_atom": 0.56, "dimensions_of_bonding": 3, "is_polar": false, "nearest_neighbours_Å": {"Pd–As": 2.47, "Pd–Bi": 2.81, "Ba–As": 3.54}, "neighbours": {"Ba": "8 As at 3.54 Å [BaAs₈ cube]", "Pd": "2 As at 2.47 Å (121° apart), 2 Bi at 2.81 Å and 4 Pd at 3.03 Å", "Bi": "8 Pd at 2.81 Å [cube]", "As": "4 Pd at 2.47 Å and 4 Ba at 3.54 Å"}, "shortest_distances_of_other_pairs_Å": {"Ba–Pd": 3.72}, "lowest_mixture_of_other_formulas": [{"formula": "BaPd5As3", "space_group": "Cmcm", "share_of_atoms": 0.562, "formation_energy_eV_per_atom": -0.675, "structure_is_from": "Alexandria"}, {"formula": "BaPd2As2", "space_group": "I4/mmm", "share_of_atoms": 0.156, "formation_energy_eV_per_atom": -0.852, "structure_is_from": "the Materials Project"}, {"formula": "BaPd2Bi2", "space_group": "P2_1/m", "share_of_atoms": 0.156, "formation_energy_eV_per_atom": -0.698, "structure_is_from": "the Materials Project"}, {"formula": "PdBi", "space_group": "P6_3/mmc", "share_of_atoms": 0.125, "formation_energy_eV_per_atom": -0.298, "structure_is_from": "the Materials Project"}], "energy_above_that_mixture_meV_per_atom": 90}, "notes_on_the_results": {"notes": ["Through its 8 As, Ba shares faces with 4 Ba, and edges with 4 Ba. That count leaves out Pd and Bi.", "The formation energy is relative to bcc Ba, fcc Pd (ferromagnetic in r²SCAN, unlike the real metal; the moments lower that metal by about 10 meV per Pd atom), rhombohedral Bi and black As (not its usual form).", "No lower state came from starting with parallel spins."]}, "run_times": {"relaxation_and_ground_state": ["The learned potential PET-MAD, first guess at the structure, which DFT may not use (8 atoms): 8 s on 4 vCPUs (AMD EPYC).", "r²SCAN single point, 5 runs (8 atoms): from 5 s (192 k-points, light settings) to 21 s (486 k-points) on 4 vCPUs (Intel Xeon), summing to 61 s.", "r²SCAN relaxation (8 atoms, 256 k-points, 6 steps): 31 s on 4 vCPUs (Intel Xeon).", "r²SCAN single point with band energies (8 atoms, 256 k-points, bands at 126 k-points): 28 s on 4 vCPUs (Intel Xeon).", "r²SCAN single point with density of states (8 atoms, 147 k-points, 1,176-point k-mesh for the density of states): 13 s on 4 vCPUs (Intel Xeon).", "r²SCAN+SOC single point with density of states (8 atoms, 147 k-points, 1,176-point k-mesh for the density of states): 19 s on 16 vCPUs (AMD EPYC).", "Together these used 14 vCPU-minutes."]}}